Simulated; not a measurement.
{"formula": "IrSi3", "space_group": "P6_3mc", "property": "relaxed structure and ground state", "method": {"name": "AM05", "program": "VASP 6.6.1", "in_general": "The crystal is relaxed with density functional theory in VASP, a plane-wave PAW code, using AM05, a GGA functional, with spin. DFT starts from a learned potential's guess (PET-MAD or PET-OMat) where that lies near the starting structure, and from the starting structure too where the guess goes far. A few collinear magnetic orders are tried wherever a moment survives, and the relaxation keeps the starting symmetry unless such an order lowers it. All this is at 0 K, for perfectly ordered crystals, without zero-point energy, spin–orbit coupling, a Hubbard U or long-range dispersion forces. VASP gives the energies, forces and stresses, and our own optimiser moves the atoms and the cell, with the stress corrected for the finite cutoff."}, "structure": {"cell": {"a": 4.74, "c": 6.226}, "sites": [["Ir", "2b", "1/3", "2/3", 0], ["Si", "6c", 0.1674, 0.8326, 0.3359]], "relaxed_in": "AM05", "starting_structure": "a calculated one from the Materials Project", "before_relaxation": {"space_group": "P6_3mc", "cell": {"a": 4.778, "c": 6.423}, "sites": [["Ir", "2b", "1/3", "2/3", 0], ["Si", "6c", 0.1673, 0.8327, 0.3268]]}}, "values": {"volume_Å3_per_atom": 15.14, "density_g_per_cm3": 7.58, "formation_energy_eV_per_atom": -0.003, "band_gap_eV": 0.0, "magnetic_order": "none"}, "notes_on_the_results": {"notes": ["Relaxed IrSi₃: space group P6_3mc, 8 atoms in the primitive cell, 15.14 Å³ per atom, 7.58 g/cm³", "Neighbours: Ir has 9 Si (3 at 2.50 and 6 at 2.58 Å). Si has 4 Si (2 at 2.36 and 2 at 2.38 Å) and 3 Ir (1 at 2.50 and 2 at 2.58 Å).", "Formation energy: −0.003 eV per atom, from fcc Ir (space group Fm-3m) and Si (space group Fd-3m).", "Magnetism: no moments survive from a start with parallel spins.", "Band gap (AM05): none, so it is a metal. The density of states at the Fermi level, averaged over about 0.1 eV, is 0.75 per eV per atom."]}, "run_times": {"this_calculation": ["The learned potential PET-MAD, first guess at the structure, which DFT may not use (8 atoms): 11 s on 4 vCPUs (Intel Xeon).", "VASP, AM05 single point, 2 runs (8 atoms): 16 s (48 k-points, spin-polarised, light settings) and 21 s (567 k-points) on 16 vCPUs (Intel Xeon).", "The learned potential PET-OMat, finite-difference Hessian to precondition DFT's relaxation, 2 runs (8 atoms): 8 to 9 s each on 4 vCPUs (Intel Xeon).", "VASP, AM05 relaxation, 2 runs (8 atoms): 50 s (245 k-points, 4 steps) and 59 s (567 k-points, 3 steps) on 16 vCPUs.", "VASP, AM05 single point with band energies (8 atoms, 567 k-points, bands at 104 k-points): 41 s on 16 vCPUs (AMD EPYC).", "Together these used 52 vCPU-minutes."]}}